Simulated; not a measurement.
{"formula": "K3Ge(OH)S3·H2O", "space_group": "P-1", "property": "point defect", "of": {"defect": "Sb on Ge's site"}, "method": {"name": "HSE06 supercell at one k-point, with the atoms held where r²SCAN left them after a search in PBEsol, and corrected for its size", "program": "VASP 6.6.1, with our DFT code for the band gap and the permittivities, and pydefect 0.10.1 for the correction"}, "notes": ["Charges from +1 to −1 were calculated, in a supercell of 72 atoms whose images lie 11.6 Å apart. There, at one mean-value k-point, away from Γ, VASP relaxed twelve defect structures with PBEsol, and then, with r²SCAN, the best at each charge that the defect held. A relaxation stops, often at its first step in the second functional, once it is predicted to gain under 4 meV more in the first or 8 meV in the second, and that gain is counted. One that runs out of steps may have up to 50 meV left. The size correction (after Kumagai and Oba) uses a static permittivity of 6.3 to 11.6 by axis.", "Only the nearest neighbours are listed, so longer bonds may be left out.", "The remaining notes are on the crystal's structure and ground state.", "The gap in r²SCAN is typically 20 to 30% too narrow, by our tests."], "caution": "Some of these results are doubtful; see the notes after them.", "structure": {"cell": {"a": 6.683, "b": 7.471, "c": 10.013, "alpha": 87.54, "beta": 82.14, "gamma": 69.63}, "sites": [["K", "2i", 0.1111, 0.3785, 0.2272], ["K", "2i", 0.2524, 0.7367, 0.4432], ["K", "2i", 0.2597, 0.8573, 0.0594], ["Ge", "2i", 0.3062, 0.1111, 0.7253], ["O", "2i", 0.3997, 0.0032, 0.2915], ["O", "2i", 0.4577, 0.5071, 0.2101], ["H", "2i", 0.3556, 0.0796, 0.3751], ["H", "2i", 0.4365, 0.4328, 0.8279], ["H", "2i", 0.4462, 0.6199, 0.7652], ["S", "2i", 0.1645, 0.8863, 0.7432], ["S", "2i", 0.2293, 0.2967, 0.5506], ["S", "2i", 0.2292, 0.271, 0.9148]], "relaxed_in": "r²SCAN", "starting_structure": "a calculated one from the Materials Project"}, "values": {"host_band_gap_eV": 4.28, "stable_charges": [1, -1], "further_charges_may_be_stable": true, "transition_levels": [{"charges": "+1/-1", "above_valence_band_eV": 2.46, "below_conduction_band_eV": 1.81}]}, "ground_state": {"method": "r²SCAN", "program": "our DFT code", "energy_above_hull_meV_per_atom": 0, "magnetic_order": "none"}, "notes_on_the_results": {"notes": ["VASP then ran HSE06 on three of the defect's structures and on the perfect cell, with the atoms held. Those are the states that were stable in r²SCAN or might become so, and the hybrid hasn't tested any other charge. The valence-band top is the perfect cell's highest level, moved by r²SCAN's step from its k-point to the true top, and the gap of 4.3 eV is HSE06's by our DFT code.", "As the Fermi level rises through the gap, the defect's charge goes from +1 to −1. (+1/−1) lies 2.46 eV above the valence-band top and 1.81 eV below the conduction-band bottom. It takes more than one electron at once, but there the charge 0 lies 0.07 eV higher, so near that a negative U isn't shown.", "Counting from the valence-band top, the study from r²SCAN's energies, in the same gap, has (+1/0) at 2.32 eV; (0/−1) at 2.36 eV.", "At a charge of +1, it has 1 O at 1.97 Å and 3 S at 2.30 Å, where Ge had 1 O at 1.84 Å and 3 S at 2.19 Å. At a charge of −1, it has 1 O at 2.31 Å, 3 S at 2.45 to 2.59 Å and 1 H at 2.64 Å, where Ge had 1 O at 1.84 Å, 3 S at 2.19 Å and 1 H at 2.33 Å, and lies 0.6 Å off the site, and one H atom has moved 1.4 Å away from the defect's site.", "HSE06 often makes so wide a gap too narrow, by a few tenths of an eV or, in the widest, by over 2 eV, so levels may lie further from one edge or both than is given, and one just inside the true gap may be missed."], "on_the_method": {"known_error": "Twenty donors' levels were 0.13 eV from measured ones on average, but the eight deeper than 0.1 eV were 0.3 off and the worst 1.2."}}, "run_times": {"this_property": ["Our DFT code, r²SCAN single point (24 atoms, 24 k-points): 13 s on 4 vCPUs (Intel Xeon).", "Our DFT code, HSE06 single point (24 atoms, 12 k-points): 52 s on 16 vCPUs (AMD EPYC).", "Our DFT code, r²SCAN single point with band energies (24 atoms, 48 k-points, bands at 4 k-points): 10 s on 16 vCPUs (Intel Xeon).", "Our DFT code, r²SCAN DFPT Γ-point phonons, permittivity and Born charges with their ground state (24 atoms, 24 k-points, further k-points of its own for the field's response): 80 s on 16 vCPUs (Intel Xeon).", "pydefect, finite-size charge corrections, 13 runs: 2 to 4 s each on 4 vCPUs, summing to 36 s.", "Its runs, timed or not, include those on the perfect crystal, and the semilocal search for the defect's structures."]}}